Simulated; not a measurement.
{"formula": "Li2SnSe3", "space_group": "Cc", "property": "point defect", "of": {"defect": "interstitial H"}, "method": {"name": "r²SCAN+rVV10 supercell at one k-point, searched from several starting structures in PBEsol, corrected for its size, and set against HSE06's band edges", "program": "VASP 6.6.1, with our DFT code for the band edges and the permittivity, and pydefect 0.10.1 for the correction", "known_error": "This sort of defect wasn't checked systematically, but donors' levels deeper than 0.1 eV were 0.4 eV from measured ones on average, and anion vacancies' 0.6 eV; formation energies were 0.5 eV off for Schottky and Frenkel pairs, nearly all in halides, and a like calculation of neutral oxygen vacancies was 0.8 eV off."}, "notes": ["Charges from +1 to −3 were calculated, in a supercell of 48 atoms whose images lie 10.6 Å apart. There, at one mean-value k-point, away from Γ, VASP relaxed 17 defect structures with PBEsol, and then, with r²SCAN+rVV10, the best at each charge that the defect held. A relaxation stops, often at its first step in the second functional, once it is predicted to gain under 4 meV more in the first or 8 meV in the second, and that gain is counted. One that runs out of steps may have up to 50 meV left. The size correction (after Kumagai and Oba) uses a static permittivity of 7.1 to 9.6 by axis.", "H₂ is taken as no richer than at 1000 K and 1 bar, and all else is at 0 K.", "Only its likeliest places were calculated, so a lower one may have been missed. Only the nearest neighbours are listed, so longer bonds may be left out.", "The remaining notes are on the crystal's structure and ground state.", "The gap in r²SCAN+rVV10 is typically 20 to 30% too narrow, by our tests."], "caution": "Some of these results are doubtful; see the notes after them.", "values": {"host_band_gap_eV": 2.21, "stable_charges": null, "transition_levels": [{"charges": "+1/0", "above_valence_band_eV": null, "below_conduction_band_eV": null}, {"charges": "0/-1", "above_valence_band_eV": null, "below_conduction_band_eV": null}], "formation_energy_with_fermi_level_at_valence_band_top_eV": {"+1": 0.06, "0": null, "-1": 3.32}, "formation_energy_with_fermi_level_in_mid_gap_eV": null, "growth_for_these_energies": {"favours_the_defect": "most", "chemical_potentials_from_elements_at_0_K_eV": {"H": -0.71}, "in_equilibrium_with": ["H₂ gas at 1000 K and 1 bar"]}, "unpaired_electrons": {"+1": 0, "0": 1, "-1": 0}}, "structure": {"cell": {"a": 12.522, "b": 7.21, "c": 7.826, "beta": 120.98}, "sites": [["Li", "4a", 0, 0.0658, 0], ["Li", "4a", 0.1739, 0.4123, 0.5264], ["Sn", "4a", 0.3172, 0.0852, -0.0068], ["Se", "4a", 0.1235, 0.0972, 0.3746], ["Se", "4a", 0.2921, 0.4174, 0.897], ["Se", "4a", 0.4575, 0.0797, 0.3828]], "relaxed_in": "r²SCAN+rVV10", "starting_structure": "a measured one from the Crystallography Open Database"}, "ground_state": {"method": "r²SCAN+rVV10", "program": "our DFT code", "energy_above_hull_meV_per_atom": 0, "magnetic_order": "none"}, "notes_on_the_results": {"notes": ["Aligned by the mean electrostatic potential, HSE06's valence-band top lies 0.32 eV below r²SCAN+rVV10's, and its conduction-band bottom 0.21 eV above r²SCAN+rVV10's, whose gap is 1.68 eV with the supercell's settings. These values leave out spin–orbit coupling, which narrows the ground state's gap by 0.07 eV. Unless it is said below, a deep level stays put while those edges move, so its depth changes by that edge's shift.", "At a charge of +1, it has 1 Se at 1.52 Å, and one Li atom has moved 1.2 Å away from it. At a charge of −1, it has 1 Se at 1.51 Å, and one Se atom has moved 0.8 Å towards it. At a charge of 0 the defect has the localised electron. 28% of its orbital is on one Sn, with 53% in all on four Se nearby. The Sn's 4 bonds to Se, of 2.47 to 2.59 Å, lengthen by between 0.08 and 0.16 Å. Farther out, one Li at 4.41 Å moves most, by 0.78 Å.", "The following capture's numbers are only for information, and aren't settled, since the energy of one of its two charges isn't. At a charge of 0 the defect can capture a hole from the valence-band top, which frees 1.55 eV. The atoms then move, by 7.3 amu^½ Å in mass-weighted distance, and give 0.45 eV to phonons, so the emission peaks at 1.10 eV. Of that relaxation, 0.10 eV is the correction for the cell's size, mostly for the ions' polarisation beyond it. The motion and its forces are only those within the cell. By the forces that set off that motion, the phonons' mean energy is 26 meV, and so the Huang–Rhys factor is 18. That makes the band 0.25 eV wide at half its height in the cold, and 0.37 eV at 300 K. The two states' parabolas cross 0.66 eV up, which is the classical barrier to capture without light. Any error in HSE06's gap passes into these energies.", "At a charge of −1 at least one starting structure didn't settle, or rearranged the whole cell, and is left out.", "At a charge of 0 the electron is loosely trapped. In our tests such ones came out up to 1.1 eV deeper than in HSE06, so that charge's energy and levels aren't settled. That charge may be the lowest in mid-gap, so the energy there isn't settled. H is bonded at −1 as it is at +1, so it isn't a hydride there, and the two electrons are on the host.", "These numbers aren't settled, and are only for information. The charges that came out stable are +1, 0 and −1. With the Fermi level at the valence-band top, the formation energy came out at 1.62 eV at a charge of 0. A localised carrier's energy is from an orbital of the distorted cell without it, and moves with its band edge from r²SCAN to HSE06. Counted from the valence-band top, the runs put the level (+1/0) at 1.55 eV and the level (0/−1) at 1.71 eV. In mid-gap the formation energy came out at 1.17 eV.", "With the Fermi level at the valence-band top, the formation energy is 8.85 eV at a charge of −3. By these runs that charge is never stable, and in a larger cell the defect may not keep it."]}, "run_times": {"this_property": ["Our DFT code, r²SCAN single point, 2 runs (12 atoms): 12 s (36 k-points) and 18 s (5×5×5 k-mesh) on 4 vCPUs (AMD EPYC 9R45).", "Our DFT code, r²SCAN single point with band energies, 3 runs (12 atoms): from 23 s (36 k-points, bands at 5 k-points) to 43 s (36 k-points, bands at 75 k-points) on 4 vCPUs (Intel Xeon), summing to 99 s.", "Our DFT code, HSE06 single point (12 atoms, 36 k-points): 84 s on 16 vCPUs (Intel Xeon).", "Our DFT code, r²SCAN DFPT Γ-point phonons, permittivity and Born charges with their ground state (12 atoms, 48 k-points, further k-points of its own for the field's response): 95 s on 16 vCPUs (AMD EPYC).", "pydefect, finite-size charge corrections, 27 runs: 1 to 2 s each on 4 vCPUs (AMD EPYC), summing to 40 s.", "Its runs, timed or not, include those on the perfect crystal, and any on an element, but not those behind its hull of competing phases."]}}